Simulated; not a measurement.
{"material": "amorphous SiO₂/largely crystalline HfO₂ with an oxide layer of 50% Dy and 50% Gd, at 3.6×10¹⁴ cations/cm²", "family": "thinner and thicker dipole layers between amorphous silica and largely crystalline hafnia", "design": {"dopant": "Dy", "codopant": "Gd", "share": 50, "cations": 4}, "added_cations_1e14_per_cm2": {"Dy": 1.81, "Gd": 1.81}, "method": "Learned potentials made this structure. NEP89 quenched the two films, and PET-MAD relaxed them, and then, with every mass set to 25 u, melted the middle of the stack at 5000 K, held it at 3200 K for 4.5 ps, cooled it to 1400 K in 9 ps and then to 100 K, and relaxed it. r²SCAN in VASP at 420 eV (PAW, Γ point, dipole correction) then relaxed it for up to 12 steps, towards 0.12 eV/Å. Atoms tagged 0 stayed where the potentials put them, and those tagged 2 moved as one body. A threshold shift is the vacuum step of a blank, which is the same stack with a layer of HfO₂, less this stack's. The learned potential is poor for open 4f shells, so it melted Y in place of Dy, and only the DFT relaxation tells the two apart. There Dy is trivalent, with its 4f electrons held in the core, so their levels are left out of the gap. The learned potential is poor for open 4f shells, so it melted Y in place of Gd, and only the DFT relaxation tells the two apart. There Gd is trivalent, with its 4f electrons held in the core, so their levels are left out of the gap. Our DFT code has no PAW file of Eu, Gd or Yb with 4f in the core, so VASP calculated these cells. The undoped ones are our DFT code's. The blank's layer has as many cations as this one. What HSE06 adds to the blank is taken from a blank with eight. No cell was tested for whether bonds still join the silica to the hafnia.", "check_against_measurements": "At this dose the method failed its check. With La, Al and Y, mean shifts from the blank were 0.165 V off, where predicting no shift gives 0.166, though the three came out in the measured order. From the stack with no layer, which wasn't the check's zero, they were 0.05 V off. The measured values were interpolated or scaled from other doses, and the other elements and quantities are unchecked at this one. Measured with Dy alone, in other stacks: about −0.25 V from a 1 nm cap, of which an unknown share reached the interface (Van Elshocht et al., Journal of Vacuum Science and Technology B 27, 209, 2009). Measured with Gd alone, in other stacks: about −0.35 V from a cap of unknown dose, though +0.11 V without the gate's silicon overlayer (Caraveo-Frescas et al., Applied Physics Letters, 2012).", "limits": "There is no silicon channel, gate metal or fixed charge, and the layer was put at the interface by hand. The potentials have no explicit long-range electrostatics. PET-MAD's energies favour large dipoles more than r²SCAN's do, so it probably exaggerates differences between layers. The slab's free faces can set its gap. The melt's height is fixed by an assumed volume for each oxide, which the added thickness mostly repeats.", "note": "This is one small glass. Its step scatters from glass to glass by 0.6 to 1.2 V, depending on the layer, so only the mean of many is a prediction. A state's shares are of its weight inside VASP's PAW spheres, and another division would give other shares.", "caution": "Some of these results are doubtful; see the notes after them.", "zero_of_the_shifts": "The blank only adds HfO₂ to HfO₂, which should shift nothing, yet its vacuum step lies 0.21 ± 0.05 V from that of the stack with no layer, for an unknown cause. So the zero of these shifts is unsure by about that much, and those from the blank were mostly more negative than the measured ones.", "threshold_shift_of_all_cells_V": {"mean": -0.305, "standard_error": 0.072, "cells": 127, "mean_from_the_stack_with_no_layer": -0.09}, "r2SCAN": {"vacuum_step_hafnia_less_silica_eV": -0.325, "slab_gap_eV": 3.27, "highest_filled_state_shares": {"O": 0.93, "Si": 0.0, "Hf": 0.01, "Gd": 0.05, "Dy": 0.0}, "lowest_empty_state_shares": {"O": 0.61, "Si": 0.38, "Hf": 0.0, "Gd": 0.01, "Dy": 0.0}, "threshold_shift_V": -1.755, "largest_force_left_eV_per_angstrom": 0.495, "dopants": {"Dy": {"effective_coordination_number": 5.84, "oxygen_bond_angstrom": 2.303, "share_of_its_oxygens_on_Si": 0.36, "share_of_its_oxygens_on_Hf": 0.82}, "Gd": {"effective_coordination_number": 5.27, "oxygen_bond_angstrom": 2.323, "share_of_its_oxygens_on_Si": 0.73, "share_of_its_oxygens_on_Hf": 0.64}}, "Si_O_Si_bridges": 42, "oxygens_on_one_Si": 11, "O_O_bonds": 0}, "structure_from_the_learned_potentials": {"cell_angstrom": [10.5, 10.5, 28.0], "elements": "O O O O O Si O Si O O O O Si O Si O Si O Si O O O O Si O Si Si Si O Si O O O Si O Si Si O Si Si O O Si O O Si O Si O O O O O O O Si Si O O O O Si O O O O O O Si O O Si O Hf O O O O Hf Hf O O Hf O O Hf O O Hf O Hf O O O O O Hf O Hf O O O O O O O Hf O O O Hf Hf Hf O O Hf O Hf Hf O O O Hf Hf Hf O O O O O O Hf Hf Hf O O Hf O O O O O O Hf Gd O O O O O Gd Dy O Dy", "tags": "0001011101010110011000000001011011100000001011011100110001011111101111011222212112112211212122221211222212212112211212122211112221121112111112121111111111", "positions_angstrom": [[1.98, 3.914, 7.986], [7.871, 2.614, 8.104], [5.545, 5.747, 6.608], [5.233, 8.068, 10.42], [4.013, 0.08, 6.028], [1.025, 1.604, 11.916], [4.702, 5.503, 10.555], [0.383, 4.734, 11.735], [9.98, 6.447, 5.226], [6.782, 1.74, 11.536], [4.756, 4.007, 8.376], [4.824, 0.423, 12.194], [0.583, 4.335, 8.716], [7.02, 9.889, 9.966], [3.266, 0.001, 12.216], [0.914, 9.46, 8.966], [7.845, 2.907, 6.489], [0.559, 3.156, 12.104], [1.944, 0.097, 9.564], [8.814, 4.104, 5.968], [8.344, 1.584, 5.654], [6.611, 7.559, 8.285], [1.002, 4.284, 5.573], [5.262, 9.753, 6.644], [1.362, 9.98, 6.452], [8.335, 0.04, 6.176], [10.143, 5.045, 6.067], [8.163, 9.966, 14.09], [5.351, 8.254, 6.021], [5.632, 6.744, 11.234], [0.295, 0.444, 12.7], [2.798, 0.661, 8.28], [7.158, 6.278, 10.907], [7.666, 0.435, 11.084], [2.588, 1.506, 12.511], [9.176, 7.733, 5.865], [5.084, 4.227, 6.806], [10.095, 8.07, 7.162], [2.203, 3.553, 6.398], [0.196, 9.522, 7.517], [6.27, 3.27, 6.238], [4.989, 9.603, 8.231], [5.325, 1.972, 12.154], [9.394, 0.018, 7.431], [8.822, 1.247, 10.245], [4.76, 4.08, 9.937], [2.123, 1.965, 6.093], [2.134, 5.688, 14.044], [8.088, 10.206, 12.429], [4.614, 2.814, 10.825], [6.756, 10.362, 6.515], [8.835, 9.25, 5.247], [3.0, 9.432, 13.371], [9.371, 5.217, 11.96], [10.26, 2.956, 8.889], [2.582, 0.539, 6.681], [6.294, 7.138, 6.738], [2.864, 9.954, 10.732], [7.734, 7.048, 6.057], [5.25, 6.872, 12.761], [8.017, 3.845, 10.287], [7.861, 4.923, 11.52], [6.634, 9.631, 14.526], [1.19, 5.689, 12.732], [1.194, 1.32, 10.311], [10.331, 5.324, 7.669], [5.006, 2.744, 13.519], [0.848, 4.979, 10.178], [8.758, 2.646, 9.443], [6.91, 4.484, 12.729], [3.7, 4.014, 5.99], [6.027, 8.821, 9.231], [8.842, 2.314, 19.026], [1.844, 7.266, 21.246], [5.342, 0.583, 22.773], [0.094, 0.896, 20.947], [5.341, 3.39, 22.711], [2.057, 7.096, 14.846], [8.845, 2.016, 21.241], [5.403, 5.044, 14.006], [8.905, 7.784, 19.094], [1.842, 0.583, 22.769], [3.62, 3.433, 18.662], [9.355, 8.906, 14.328], [5.346, 8.643, 22.72], [5.345, 7.267, 21.25], [3.565, 6.854, 17.181], [7.522, 10.306, 17.643], [3.595, 9.932, 22.345], [1.849, 7.46, 19.074], [0.096, 9.934, 22.343], [5.642, 6.636, 15.182], [3.594, 0.898, 20.953], [8.844, 5.831, 22.771], [5.339, 5.83, 22.773], [7.098, 8.675, 20.768], [1.566, 1.053, 17.343], [0.094, 6.15, 20.951], [8.778, 1.217, 16.919], [5.363, 7.343, 19.045], [1.842, 5.83, 22.767], [3.594, 6.15, 20.951], [1.84, 3.39, 22.706], [7.093, 6.151, 20.958], [0.034, 2.402, 17.049], [3.587, 3.42, 20.756], [0.091, 4.679, 22.336], [1.826, 0.889, 15.394], [0.094, 8.67, 20.765], [0.113, 7.538, 17.061], [0.039, 3.698, 18.604], [3.59, 4.68, 22.337], [5.343, 2.016, 21.244], [8.828, 4.902, 19.09], [10.34, 5.07, 17.075], [7.095, 9.933, 22.349], [5.363, 2.206, 19.116], [1.843, 2.015, 21.237], [6.936, 8.756, 18.705], [1.847, 8.641, 22.715], [8.842, 3.392, 22.71], [0.089, 3.421, 20.753], [1.642, 6.14, 16.851], [5.51, 6.06, 17.122], [0.326, 8.764, 18.637], [2.113, 9.905, 18.408], [7.092, 3.424, 20.758], [7.094, 0.901, 20.96], [8.846, 8.642, 22.723], [10.306, 10.37, 17.504], [3.477, 4.958, 13.472], [7.092, 4.681, 22.342], [7.102, 3.583, 18.598], [3.704, 8.569, 18.424], [5.24, 9.871, 18.944], [8.849, 0.584, 22.77], [8.813, 6.267, 17.605], [1.769, 2.258, 19.108], [5.216, 4.652, 18.594], [7.076, 2.323, 17.02], [2.041, 4.656, 18.249], [3.602, 8.674, 20.763], [7.313, 4.979, 17.081], [8.845, 7.269, 21.251], [0.849, 9.652, 14.321], [4.76, 4.324, 15.804], [7.13, 7.456, 17.201], [8.652, 0.774, 15.001], [1.784, 4.649, 15.285], [4.3, 9.411, 16.588], [3.183, 2.889, 14.927], [5.454, 0.784, 17.34], [3.483, 2.11, 17.073], [4.826, 8.568, 14.583]]}, "structure_after_r2SCAN": {"cell_angstrom": [10.5, 10.5, 28.0], "elements": "O O O O O Si O Si O O O O Si O Si O Si O Si O O O O Si O Si Si Si O Si O O O Si O Si Si O Si Si O O Si O O Si O Si O O O O O O O Si Si O O O O Si O O O O O O Si O O Si O Hf O O O O Hf Hf O O Hf O O Hf O O Hf O Hf O O O O O Hf O Hf O O O O O O O Hf O O O Hf Hf Hf O O Hf O Hf Hf O O O Hf Hf Hf O O O O O O Hf Hf Hf O O Hf O O O O O O Hf Gd O O O O O Gd Dy O Dy", "tags": "0001011101010110011000000001011011100000001011011100110001011111101111011222212112112211212122221211222212212112211212122211112221121112111112121111111111", "positions_angstrom": [[1.98, 3.914, 7.986], [7.871, 2.614, 8.104], [5.545, 5.747, 6.608], [5.256, 8.022, 10.432], [4.013, 0.08, 6.028], [1.067, 1.564, 11.896], [4.677, 5.453, 10.501], [0.439, 4.706, 11.729], [9.98, 6.447, 5.226], [6.75, 1.642, 11.292], [4.756, 4.007, 8.376], [4.826, 0.251, 12.053], [0.583, 4.335, 8.716], [7.096, 9.799, 9.881], [3.272, -0.187, 12.18], [0.914, 9.46, 8.966], [7.845, 2.907, 6.489], [0.622, 3.121, 12.091], [1.954, 0.08, 9.554], [8.814, 4.104, 5.968], [8.344, 1.584, 5.654], [6.611, 7.559, 8.285], [1.002, 4.284, 5.573], [5.262, 9.753, 6.644], [1.362, 9.98, 6.452], [8.335, 0.04, 6.176], [10.143, 5.045, 6.067], [8.097, 9.631, 14.0], [5.351, 8.254, 6.021], [5.627, 6.651, 11.193], [0.243, 0.401, 12.578], [2.798, 0.661, 8.28], [7.156, 6.184, 10.87], [7.696, 0.342, 11.006], [2.615, 1.342, 12.522], [9.176, 7.733, 5.865], [5.084, 4.227, 6.806], [10.095, 8.07, 7.162], [2.203, 3.553, 6.398], [0.196, 9.522, 7.517], [6.27, 3.27, 6.238], [4.989, 9.603, 8.231], [5.332, 1.791, 12.006], [9.394, 0.018, 7.431], [8.879, 1.165, 10.207], [4.664, 4.014, 9.932], [2.123, 1.965, 6.093], [2.392, 5.357, 13.883], [7.935, 10.116, 12.404], [4.543, 2.728, 10.797], [6.756, 10.362, 6.515], [8.835, 9.25, 5.247], [2.997, 9.195, 13.273], [9.44, 5.232, 11.968], [10.26, 2.956, 8.889], [2.582, 0.539, 6.681], [6.294, 7.138, 6.738], [2.831, 9.846, 10.684], [7.734, 7.048, 6.057], [5.238, 6.679, 12.721], [8.138, 3.8, 10.297], [7.945, 4.884, 11.497], [6.583, 9.504, 14.648], [1.327, 5.626, 12.693], [1.281, 1.348, 10.29], [10.331, 5.324, 7.669], [5.18, 2.483, 13.431], [0.881, 4.968, 10.168], [8.782, 2.588, 9.436], [7.027, 4.336, 12.678], [3.7, 4.014, 5.99], [6.016, 8.787, 9.228], [9.194, 1.645, 18.793], [2.188, 6.604, 20.981], [5.685, -0.078, 22.509], [0.437, 0.235, 20.683], [5.684, 2.729, 22.447], [2.66, 6.673, 14.783], [9.188, 1.354, 20.976], [5.489, 4.746, 13.893], [9.25, 7.109, 18.852], [2.185, -0.078, 22.504], [4.006, 2.799, 18.414], [9.194, 8.461, 13.985], [5.689, 7.982, 22.455], [5.688, 6.606, 20.986], [3.908, 6.347, 17.089], [7.96, 9.715, 17.515], [3.938, 9.27, 22.081], [2.098, 6.801, 18.805], [0.439, 9.272, 22.079], [5.797, 6.296, 15.08], [3.937, 0.236, 20.689], [9.188, 5.169, 22.506], [5.682, 5.168, 22.509], [7.441, 8.014, 20.504], [1.988, 0.414, 17.148], [0.437, 5.488, 20.687], [9.16, 0.644, 16.838], [5.714, 6.75, 18.836], [2.186, 5.168, 22.502], [3.937, 5.489, 20.686], [2.184, 2.729, 22.442], [7.436, 5.49, 20.694], [0.43, 1.781, 16.897], [3.93, 2.758, 20.492], [0.434, 4.018, 22.071], [2.018, 0.538, 15.183], [0.437, 8.009, 20.501], [0.435, 6.943, 16.789], [0.428, 3.085, 18.393], [3.933, 4.019, 22.073], [5.686, 1.354, 20.98], [9.134, 4.221, 18.829], [10.732, 4.494, 16.957], [7.438, 9.272, 22.085], [5.719, 1.557, 18.84], [2.186, 1.354, 20.973], [7.301, 8.136, 18.471], [2.19, 7.98, 22.45], [9.186, 2.73, 22.445], [0.432, 2.76, 20.488], [2.012, 5.612, 16.733], [5.817, 5.525, 16.962], [0.622, 8.142, 18.37], [2.356, 9.295, 18.36], [7.435, 2.763, 20.494], [7.437, 0.239, 20.695], [9.189, 7.981, 22.458], [10.728, 9.708, 17.078], [3.627, 4.561, 13.195], [7.435, 4.019, 22.078], [7.412, 2.974, 18.353], [3.992, 8.032, 18.26], [5.608, 9.246, 18.595], [9.192, -0.077, 22.506], [9.134, 5.611, 17.368], [2.148, 1.625, 18.869], [5.571, 4.036, 18.381], [7.456, 1.726, 16.779], [2.436, 4.021, 17.994], [3.946, 8.012, 20.499], [7.601, 4.393, 16.843], [9.188, 6.608, 20.986], [0.62, 9.503, 14.18], [4.888, 3.974, 15.675], [7.481, 6.866, 16.978], [8.996, 0.26, 14.872], [1.96, 4.278, 15.052], [4.248, 9.023, 16.447], [3.295, 2.439, 14.754], [5.829, 0.148, 16.971], [3.855, 1.507, 16.826], [4.722, 8.15, 14.503]]}, "notes_on_the_results": {"known_limit": "Where our DFT code holds a lanthanide's 4f shell in the core, it uses pslibrary's PAW files with an added f projector. That projector was set by agreement with VASP, so a repeat in VASP isn't wholly independent. "}, "run_times": ["melt and quench of 2 cells with the learned potential PET-MAD, 64 runs (154 atoms): 1,922 to 4,210 s each on 4 vCPUs (AMD EPYC, Intel Xeon).", "r²SCAN relaxation in VASP, 128 runs (154 atoms): 624 to 10,352 s each on 16 vCPUs (AMD EPYC, Intel Xeon).", "HSE06 single point in VASP, 4 runs (154 atoms): 999 to 1,909 s each on 16 vCPUs (AMD EPYC, Intel Xeon)."]}